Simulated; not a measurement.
{"formula": "YIr2P", "space_group": "I4_1/amd", "property": "electric field gradients and quadrupole couplings", "method": {"name": "r²SCAN", "program": "dft", "known_error": "These runs use's own PAW data, which differ from the ground state's."}, "notes": ["The gradients are for atoms at rest. Vzz is the tensor's principal value of largest size. A coupling is the size of eQVzz/h, for the isotope's tabulated quadrupole moment Q (Stone, IAEA, INDC(NDS)-0833, 2021). A site's number counts its element's sites in the structure's order.", "Spin–orbit coupling is left out, which can move the gradients at and beside Ir. In our tests it moved some heavy elements' by next to nothing, and Bi's in Bi₂Se₃ by over half."], "caution": "Some of these results are doubtful; see the notes after them.", "structure": {"origin_choice": 2, "cell": {"a": 3.966, "c": 35.092}, "sites": [["Y", "8e", 0, 0.25, 0.0503], ["Ir", "4a", 0, 0.75, 0.125], ["Ir", "4b", 0, 0.25, 0.375], ["Ir", "8e", 0, 0.25, 0.2272], ["P", "8e", 0, 0.25, 0.1633]], "relaxed_in": "r²SCAN", "starting_structure": "a calculated one, made by putting other elements into a structure from the Materials Project or the Crystallography Open Database and relaxing it with the learned potential PET-OMat"}, "values": {"sites": {"Y": {"Vzz_1e21_V_per_m2": -3.81, "asymmetry": 0.67}, "Ir1": {"Vzz_1e21_V_per_m2": -2.49, "asymmetry": 0.0, "Vzz_axis": "along c", "isotope": "191Ir", "quadrupole_coupling_size_MHz": 49.2, "highest_NQR_line_MHz": 24.6}, "Ir2": {"Vzz_1e21_V_per_m2": -0.95, "asymmetry": 0.0, "Vzz_axis": "along c", "isotope": "191Ir", "quadrupole_coupling_size_MHz": 18.7, "highest_NQR_line_MHz": 9.35}, "Ir3": {"Vzz_1e21_V_per_m2": 22.9, "asymmetry": 0.99, "isotope": "191Ir", "quadrupole_coupling_size_MHz": 452, "highest_NQR_line_MHz": 260}, "P": {"Vzz_1e21_V_per_m2": -4.49, "asymmetry": 0.12}}}, "ground_state": {"method": "r²SCAN", "program": "dft", "energy_above_hull_meV_per_atom": 0, "magnetic_order": "none"}, "notes_on_the_results": {"notes": ["By Löwdin's projections in the DFT code, Ir1's d orbitals hold 8.08 electrons, and dxy + dx²−y² − (dxz + dyz)/2 − dz² is −0.16, with z along the axis of Vzz; Ir2's d orbitals hold 8.10 electrons, and dxy + dx²−y² − (dxz + dyz)/2 − dz² is −0.18, with z along the axis of Vzz; Ir3's d orbitals hold 8.11 electrons, and dxy + dx²−y² − (dxz + dyz)/2 − dz² is −0.27, with z along the axis of Vzz. These counts move charge from anions to cations, so they compare only between sites with like neighbours, and to about 0.03 electron. A positive imbalance makes Vzz more positive, but uneven p orbitals, which aren't counted, often outweigh it.", "The gradient at Ir1, Ir2 and Ir3 is less sure than the known error says.", "At Y and P, a coarser mesh of k-points may change the gradient by up to a quarter, or by 0.04 × 10²¹ V/m² where it is small.", "Where the asymmetry is near 1, Vzz's sign and axis say little."]}, "run_times": {"this_property": ["r²SCAN single point with electric field gradients (16 atoms, 676 k-points): 1.8 min on 4 vCPUs (Intel Xeon).", "r²SCAN single point with electric field gradients on a coarser k-mesh as a check (16 atoms, 324 k-points): 23 s on 4 vCPUs (Intel Xeon).", "r²SCAN single point (16 atoms, 324 k-points): 53 s on 4 vCPUs (AMD EPYC).", "Together these used 12 vCPU-minutes."]}}